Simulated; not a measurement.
{"formula": "CaGaSn", "space_group": "P6_3/mmc", "property": "Seebeck coefficient against doping and temperature", "of": {"carriers": "holes"}, "method": {"name": "Boltzmann equation at a constant relaxation time, on r²SCAN's bands with spin–orbit coupling", "program": "The DFT code and BoltzTraP2 26.3.1", "known_error": "In our tests on six undoped semimetals at 300 K, it had the wrong sign in four, and missed the measured coefficients by 9 to 177 μV/K. In later tests with the DFT code on ScAs and WSi₂, whose bands overlap by over 1 eV, it had the right signs, and missed their small coefficients by up to 7 μV/K. Our only test on a doped crystal whose bands overlap by over 0.1 eV in r²SCAN was Cu₃SbSe₄, which is really a semiconductor, and there it missed measured coefficients by up to 340 μV/K. Our checks add no k-points between the lines that a note describes, so a value can occasionally be off by several times what they show, above all where many bands cross near an edge, as in a supercell."}, "notes": ["Each mass is that of one parabolic band with as many holes and the same conductivity or Seebeck coefficient. Those are of the holes alone, and count the undoped crystal's own among them.", "The values without an axis are for grains of all orientations side by side.", "While one sign of carrier conducts, the coefficient depends on how the relaxation time changes with energy, and not on its length. The second set of values has scattering in proportion to the density of states, which in doped crystals missed measurements by more, nearly always falling short, and sometimes had the wrong sign. Among undoped semimetals it had the measured sign in CoSi, NbP, NbAs, TaAs and ScAs, but on r²SCAN's bands not in Fe₂VAl.", "Doping only moves the Fermi level in the static crystal's bands, which is crude at 10²¹ per cm³. Phonon drag and polarons are left out, and whether the crystal can be so doped or so heated isn't calculated."], "caution": "Some of these results are doubtful; see the notes after them.", "structure": {"cell": {"a": 4.468, "c": 17.753}, "sites": [["Ca", "2a", 0, 0, 0], ["Ca", "2b", 0, 0, 0.25], ["Ga", "4f", "1/3", "2/3", 0.1665], ["Sn", "4f", "1/3", "2/3", 0.6146]], "relaxed_in": "r²SCAN", "starting_structure": "a calculated one from the Materials Project"}, "values": {"net_doping_per_cm3": [1e+18, 1e+19, 1e+20, 1e+21], "seebeck_coefficient_microvolt_per_K": {"300 K": [-12, -12, -9, 11], "600 K": [-26, -26, -22, 19], "900 K": [-36, -36, -31, 23]}, "seebeck_coefficient_with_scattering_by_density_of_states_microvolt_per_K": {"300 K": [20, 20, 16, 1], "600 K": [24, 24, 21, 0], "900 K": [26, 26, 23, 0]}, "seebeck_coefficient_by_axis_microvolt_per_K": {"a": {"300 K": [-15, -14, -10, 12], "600 K": [-30, -30, -24, 23], "900 K": [-42, -41, -35, 31]}, "c": {"300 K": [null, null, null, 9], "600 K": [null, null, null, 11], "900 K": [-28, -28, -27, 8]}}, "conductivity_over_relaxation_time_1e18_per_ohm_m_s": {"300 K": [null, null, null, 57], "600 K": [60, 60, 58, 58], "900 K": [63, 62, 60, 60]}, "conductivity_over_relaxation_time_by_axis_1e18_per_ohm_m_s": {"a": {"300 K": [50, 50, 48, 55], "600 K": [53, 53, 51, 56], "900 K": [56, 56, 54, 58]}, "c": {"300 K": [null, null, null, 59], "600 K": [null, null, null, 61], "900 K": [75, 74, 72, 63]}}, "undoped_seebeck_coefficient_microvolt_per_K": {"300 K": -12, "600 K": -26, "900 K": -36}, "undoped_seebeck_coefficient_with_scattering_by_density_of_states_microvolt_per_K": {"300 K": 20, "600 K": 24, "900 K": 26}, "undoped_seebeck_coefficient_by_axis_microvolt_per_K": {"a": {"300 K": -15, "600 K": -31, "900 K": -42}, "c": {"300 K": null, "600 K": null, "900 K": -28}}, "undoped_conductivity_over_relaxation_time_1e18_per_ohm_m_s": {"300 K": null, "600 K": 60, "900 K": 63}, "undoped_conductivity_over_relaxation_time_by_axis_1e18_per_ohm_m_s": {"a": {"300 K": 50, "600 K": 53, "900 K": 57}, "c": {"300 K": null, "600 K": null, "900 K": 75}}, "undoped_carriers_of_each_sign_per_cm3": {"300 K": 3.5e+20, "600 K": 3.8e+20, "900 K": 4.2e+20}, "fermi_level_below_the_valence_band_top_eV": {"300 K": [0.54, 0.54, 0.57, 0.9], "600 K": [0.55, 0.56, 0.58, 0.89], "900 K": [0.57, 0.57, 0.6, 0.89]}, "conductivity_mass_in_electron_masses": {"300 K": [null, null, null, 0.5], "600 K": [0.35, 0.36, 0.36, 0.5], "900 K": [0.37, 0.37, 0.38, 0.51]}, "seebeck_mass_in_electron_masses": {"300 K": [null, null, null, null], "600 K": [0.26, 0.27, null, 0.43], "900 K": [0.28, 0.28, 0.29, 0.43]}, "highest_power_factor_over_relaxation_time_1e10_W_per_m_K2_s": {"300 K": null, "600 K": 2.1, "900 K": 3.2}, "doping_at_that_power_factor_per_cm3": {"300 K": null, "600 K": 1e+21, "900 K": 1e+21}, "seebeck_coefficient_at_that_power_factor_microvolt_per_K": {"300 K": null, "600 K": 19, "900 K": 23}, "overlap_of_these_bands_eV": 0.86}, "ground_state": {"method": "r²SCAN", "program": "dft", "energy_above_hull_meV_per_atom": 0, "magnetic_order": "none"}, "notes_on_the_results": {"notes": ["The undoped crystal's own electrons and holes change the coefficient by 10 μV/K or more up to 10²⁰ per cm³ at 300 K, up to 10²⁰ at 600 K and up to 10²¹ at 900 K, and the second set's often at heavier doping and lower temperature too. Those values, of which some even have their sign reversed, hang on the overlap, and on giving electrons and holes the same relaxation time. r²SCAN can close a real gap. HSE06 gives these bands no gap.", "The bands have an overlap of 0.86 eV, against an overlap of 0.79 eV without spin–orbit coupling. A narrow gap or an overlap can change much with the method, and these results with it.", "The sums count the calculated bands' states within 1.2 eV of the band edges, with BoltzTraP2's limit on the Fermi function's argument (fd._FD_XMAX) set to 60. For the second set, our script finds the mean squared velocity at each energy in bins of 0.005 meV, on up to eight randomly shifted k-meshes.", "BoltzTraP2 interpolated the bands from 2,197 k-points that symmetry leaves distinct, and misses further points in and around the overlap by about 1 meV. The crystal's lattice planes lie up to 17.8 Å apart, so each k-point near a band edge was put on a line of 12 across the zone, at right angles to those planes. As a check, the sums were repeated with lines of half as many, and with a Fourier series that is smoother from one line to the next, and on a coarser mesh of the interpolated bands, each time with other random shifts. That changes the given tables of Seebeck coefficients and conductivities by 5% or less, with a coefficient's size taken as at least 86 μV/K and at most 500. Any that it changes by over 5%, or doesn't give, is null, as is an axis's coefficient wherever its conductivity is. So is any mass or power factor that rests on one, or itself changes by over 10%, or whose best doping isn't settled.", "If the real crystal has a gap, even HSE06 may leave it too narrow or closed, since the structure was relaxed without one, which can move the bonds that set it.", "The undoped values hang on the overlap, and the coefficient above all on the assumption that electrons and holes have the same relaxation time. At 300, 600 and 900 K the two sets disagree even in its sign, so the bands alone don't settle it.", "The highest power factor is sought among the dopings of 10¹⁷ to 10²¹ per cm³ that give the coefficient the carriers' own sign, and leave the Fermi level within 0.5 eV of the overlap. At 600 and 900 K it is still rising at one of those limits. At 600 and 900 K its coefficient is under 100 μV/K in size, so the carriers' own conduction of heat would leave a poor thermoelectric."]}, "run_times": {"this_property": ["r²SCAN+SOC single point with band energies, 13 runs (12 atoms, 243 k-points): from 23 s (bands at 24 k-points) to 5.8 min (bands at 225 k-points) on 16 vCPUs, summing to 26 min.", "BoltzTraP2, band interpolation and Boltzmann transport, 4 runs (12 atoms, 21 bands): from 2.2 min to 5.6 min (both of those: 2,197 irreducible k-points) on 4 vCPUs, summing to 16 min.", "Together these used 8.1 vCPU-hours."]}}